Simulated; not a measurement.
{"formula": "TlSbS2", "space_group": "P-1", "property": "the electronic and static permittivities, Born charges and optical vibrations at Γ", "method": {"name": "the dielectric response, starting from the crystal as relaxed in B3LYP", "program": "our DFT code", "run_in": "B3LYP", "by_quantity": ["birefringence: B3LYP, of the electrons alone, at long wavelengths; in size", "refractive index: B3LYP, of the electrons alone, at long wavelengths"], "in_general": "Perturbation theory gives the electronic permittivity and, except in most magnets, the Born charges. Where it can't take the ground state's functional, another stands in. Harmonic vibrations give the ions' part. Against measurements, r²SCAN's electronic permittivity was typically 5% off (HSE06's 2%), at worst 31% high or 66% low, and the top frequency 3%. Across 120 crystals, r²SCAN's static permittivity was typically 4% off below 20, and 21% above. Our DFT code gives the electrons' response and force constants. A repeat uses VASP. Our own scripts take slopes where runs give only forces or Berry phases, impose symmetry and sum rules, find the modes, and apply Gonze and Lee's formulas.", "caveats": ["Our DFT code calculated the response to a field and the vibrations at Γ by perturbation theory in B3LYP, for the relaxed crystal. The force constants come from a coarser k-mesh than usual, and are corrected by the change that r²SCAN shows between the two. The field's k-mesh was a little too coarse. So the response is corrected by two thirds of the change that r²SCAN shows from that mesh to a converged one, since HSE06's electronic permittivity changed by about that share in our tests.", "Those differ slightly, which adds to the error of any difference between the runs, and can by itself fail a check."]}, "caution": "Some of these results are doubtful; see the notes after them.", "structure": {"cell": {"a": 6.559, "b": 7.592, "c": 12.351, "alpha": 104.82, "beta": 95.31, "gamma": 112.14}, "sites": [["Tl", "2i", 0.1129, 0.2964, 0.1852], ["Tl", "2i", 0.3885, 0.7391, 0.5622], ["Sb", "2i", 0.146, 0.1757, 0.6797], ["Sb", "2i", 0.4373, 0.8089, 0.0762], ["S", "2i", 0.088, 0.1798, 0.4023], ["S", "2i", 0.1894, 0.1998, 0.8941], ["S", "2i", 0.4578, 0.8266, 0.8649], ["S", "2i", 0.4743, 0.8133, 0.3187]], "relaxed_in": "B3LYP", "starting_structure": "a measured one from the Crystallography Open Database"}, "values": {"electronic_permittivity": 5.77, "static_permittivity": null, "refractive_index": 2.403, "birefringence": 0.569, "lowest_optical_vibration_at_Γ_in_cm⁻¹": 18, "highest_vibration_at_Γ_without_the_longitudinal_shift_in_cm⁻¹": 337, "highest_vibration_at_Γ_with_the_longitudinal_shift_in_cm⁻¹": 345}, "notes_on_the_results": {"notes": ["Our DFT code calculated the response to a field and the vibrations at Γ by perturbation theory in B3LYP, for the relaxed crystal. The force constants come from a coarser k-mesh than usual, and are corrected by the change that r²SCAN shows between the two. The field's k-mesh was a little too coarse. So the response is corrected by two thirds of the change that r²SCAN shows from that mesh to a converged one, since HSE06's electronic permittivity changed by about that share in our tests. Uncorrected, its mean is 5.71.", "Electronic permittivity ε∞, with the ions held: principal values of 4.65, 5.25 and 7.43, with a mean of 5.77. Well below the gap and above the vibrations, the mean gives a refractive index of 2.403, and the birefringence is 0.569. Light that passes straight through the layers has indices of 2.285 and 2.725, which differ by 0.440.", "Born charges in e, as means over directions, with their range over an element's sites: Tl +1.82 to +1.89, Sb +2.41 to +2.91, S −2.58 to −2.05.", "The static permittivity is too unsure to count as a result. A polar vibration, at 18 cm⁻¹, is too near zero to tell whether the crystal would distort, since for such a vibration a real frequency under 20 cm⁻¹ can't be told from an imaginary one. As calculated, the static permittivity would be principal values of 9.70, 16.7 and 157, with a mean of 61.0. The polar vibrations' mean frequency, weighted by what each adds and taken over inverse squares, is only roughly 21 cm⁻¹.", "Optical vibrations at Γ, without the longitudinal shift, run from 18 to 337 cm⁻¹, and number 45. The lowest one's kinetic energy is 46% Tl, 37% Sb and 17% S, and the highest one's 82% S and 18% Sb. With the field that a long polar wave brings, the highest frequency in any direction is 345 cm⁻¹."], "on_the_method": {"caveats": ["The static permittivity is too unsure to count as a result. A polar vibration, at 18 cm⁻¹, is too near zero to tell whether the crystal would distort, since for such a vibration a real frequency under 20 cm⁻¹ can't be told from an imaginary one."]}}, "run_times": {"this_calculation": ["Our DFT code, B3LYP DFPT Γ-point phonons with their ground state (16 atoms, 12 k-points): 65 min on 32 vCPUs (Intel Xeon).", "Our DFT code, r²SCAN DFPT Γ-point phonons with their ground state, 2 runs (16 atoms): 34 s (30 k-points) and 36 s (12 k-points) on 16 vCPUs.", "Our DFT code, B3LYP single point (16 atoms, 12 k-points): 15 s on 16 vCPUs (AMD EPYC).", "Our DFT code, B3LYP DFPT permittivity and Born charges with their ground state, 2 runs (16 atoms): 11 min (12 k-points) and 3.9 h (40 k-points) on 32 vCPUs.", "Our DFT code, r²SCAN DFPT permittivity and Born charges with their ground state, 2 runs (16 atoms): 50 s (12 k-points) and 2.5 min (40 k-points) on 16 vCPUs (AMD EPYC).", "Our DFT code, r²SCAN DFPT permittivity and Born charges with their ground state (16 atoms, 30 k-points, further k-points of its own for the field's response): 87 s on 16 vCPUs (Intel Xeon).", "Together these used 167 vCPU-hours."]}}